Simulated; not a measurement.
{"formula": "Y3NiIr2In3", "space_group": "P-62m", "property": "orbital make-up of the electronic states", "method": {"name": "r²SCAN, with Löwdin's projections of the states", "program": "our DFT code", "known_error": "In our tests on 61 crystals, our DFT code and VASP agreed within 0.05 eV on a centre and 1 point on a share nine times in ten, but another choice of orbitals often changes a share by 10 to 60% of itself, and typically moves a centre by 0.1 eV, or by 0.3 for an early metal's d and 0.7 for a metal's p."}, "notes": ["Our DFT code projects the states on free atoms' orbitals, made orthogonal by Löwdin's method, and our own script averages over energy, so counts and shares are approximate.", "A shell's centre is the mean energy of the middle 80% of its filled states, over all its element's atoms, and its marks are the means around their 10% and 90% points. Its count includes its share of the bonds, so a formally empty shell has one too.", "Energies are from the Fermi level, and states are counted down to −12 eV, or −17 for Y 4d, In 5s and In 5p. A shell may have gaps between its marks, so its centre is a mean and needn't be a level. Weight in a distant band can pull a mark far out, and the centre too.", "Densities of states are of both spins, and are converged to about 5%, except beside narrow peaks and in dips. Those at the Fermi level are averaged over about 0.1 eV, so beside a steep edge they take in its tail.", "The rest of the states lies in shells that aren't named, such as most elements' outer s, or in no orbital, as between the atoms. Most metals' empty p shells aren't projected on, so their neighbours' counts and shares take in part of that weight.", "The d shell of Y is wide enough to take in part of the neighbours' states, so its weight in the filled states and at the Fermi level can be too high.", "These states are calculated without spin–orbit coupling, which would split In 5p and Ir 5d."], "values": {"filled_shells": {"Y 4d": {"electrons_per_atom": 2.1, "centre_eV": -2.53, "lower_mark_eV": -5.4, "upper_mark_eV": -0.4}, "Ni 3d": {"electrons_per_atom": 8.9, "centre_eV": -1.66, "lower_mark_eV": -2.5, "upper_mark_eV": -1.0}, "Ir 5d": {"electrons_per_atom": 8.2, "centre_eV": -2.34, "lower_mark_eV": -3.4, "upper_mark_eV": -1.2}, "In 5s": {"electrons_per_atom": 1.1, "centre_eV": -6.02, "lower_mark_eV": -8.2, "upper_mark_eV": -2.1}, "In 5p": {"electrons_per_atom": 2.2, "centre_eV": -2.81, "lower_mark_eV": -6.0, "upper_mark_eV": -0.4}}, "states_at_the_fermi_level_per_eV_per_atom": 0.55, "mean_states_per_eV_per_atom_in_ranges_from_the_fermi_level": {"−1.5 to 0 eV": 0.71, "−0.3 to 0 eV": 0.57, "0 to 0.3 eV": 0.69, "0 to 1.5 eV": 0.44}, "shares_at_the_fermi_level_percent": {"Y 4d": 33, "In 5p": 30, "Ir 5d": 15, "Ni 3d": 11, "In 5s": 2, "the rest": 9}, "states_at_the_fermi_level_per_eV_per_atom_of_its_element": {"Y 4d": 0.56, "Ni 3d": 0.53, "Ir 5d": 0.37, "In 5s": 0.035, "In 5p": 0.5}}, "structure": {"cell": {"a": 7.486, "c": 3.829}, "sites": [["Y", "3f", 0.4121, 0, 0], ["Ni", "1a", 0, 0, 0], ["Ir", "2d", "1/3", "2/3", 0.5], ["In", "3g", 0.7529, 0, 0.5]], "relaxed_in": "r²SCAN", "starting_structure": "a calculated one from the Open Quantum Materials Database"}, "ground_state": {"method": "r²SCAN", "program": "our DFT code", "energy_above_hull_meV_per_atom": 0, "magnetic_order": "none"}, "notes_on_the_results": {"notes": ["Within 1.5 eV of the Fermi level the density of states, per eV and atom and averaged over about 0.1 eV, is highest (1.59) at the lower end of that range. Within 1.5 eV of the Fermi level it is lowest (0.24) at +1.40 eV."]}, "run_times": {"this_property": ["Our DFT code, r²SCAN single point with density of states (9 atoms, 324 k-points, 1,700-point k-mesh for the density of states): 22 s on 16 vCPUs (AMD EPYC)."]}}